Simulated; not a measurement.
{"formula": "Ag5Au2Bi", "space_group": "Immm", "property": "Mössbauer parameters", "of": {"nucleus": "197Au"}, "method": {"name": "r²SCAN", "program": "dft", "known_error": "Those of linear gold(I) were 11 to 38% too small, and those of square-planar gold(III) up to 1.9 mm/s off, most of all where the measured one is near zero."}, "notes": ["Spin–orbit coupling is left out, which can move the gradients at and beside Au and Bi. In our tests it moved some heavy elements' by next to nothing, and Bi's in Bi₂Se₃ by over half.", "Where the asymmetry is near 1, the signs and Vzz's axis say little."], "values": {"sites": {"Au": {"isomer_shift_mm_per_s": null, "quadrupole_splitting_mm_per_s": 0.37, "Vzz_1e21_V_per_m2": 3.07, "asymmetry": 0.9, "Vzz_axis": "along c (towards a neighbouring Ag)"}}}, "structure": {"cell": {"a": 3.021, "b": 9.173, "c": 11.098}, "sites": [["Ag", "2a", 0, 0, 0], ["Ag", "8l", 0, 0.2757, 0.3682], ["Au", "4i", 0, 0, 0.2507], ["Bi", "2d", 0.5, 0, 0.5]], "relaxed_in": "r²SCAN", "starting_structure": "a calculated one from the Alexandria database"}, "ground_state": {"method": "r²SCAN", "program": "dft", "energy_above_hull_meV_per_atom": 105, "magnetic_order": "none"}, "notes_on_the_results": {"notes": ["The parameters are for atoms at rest. Velocities are for the γ ray of 77.3 keV. The splitting has the sign of eQVzz, for the ground level's tabulated quadrupole moment Q of +547 mb (Stone, IAEA, INDC(NDS)-0833, 2021).", "At Au the isomer shift comes out as +1.27 mm/s.", "By Löwdin's projections in the DFT code, Au's d orbitals hold 9.79 electrons, and dxy + dx²−y² − (dxz + dyz)/2 − dz² is +0.02, with z along the axis of Vzz. These counts move charge from anions to cations, so they compare only between sites with like neighbours, and to about 0.03 electron. A positive imbalance makes Vzz more positive, but uneven p orbitals, which aren't counted, often outweigh it.", "The isomer shift is against a source in Pt, from the density at the nucleus by a straight line that is fitted to the measured shifts of 12 sites. It misses those by nearly a fifth of their range, so the shift isn't given as a value."]}, "run_times": {"this_property": ["r²SCAN single point with electric field gradients (8 atoms, 3,000 k-points): 30 s on 16 vCPUs (Intel Xeon).", "r²SCAN single point with electric field gradients on a coarser k-mesh as a check (8 atoms, 1,500 k-points): 2.2 min on 4 vCPUs (Intel Xeon).", "r²SCAN single point (8 atoms, 576 k-points): 51 s on 4 vCPUs (Intel Xeon).", "Together these used 20 vCPU-minutes."]}}